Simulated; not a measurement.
{"formula": "C14H17NO3", "space_group": "Cc", "property": "refractive index and optical absorption", "method": {"name": "r²SCAN+rVV10 by independent particles, moved to HSE06's gap, without excitons, local fields, phonons or spin–orbit coupling", "program": "dft", "known_error": "In our tests on three crystals of molecules or rare-gas atoms the refractive index was 6 to 9% too high, partly because their relaxed cells are denser than the measured ones."}, "notes": ["Local fields, which are strong in a molecule or a molecular ion, would lower the index most along its bonds, and can halve the birefringence, though they hardly changed a carbonate's.", "The onsets rest on HSE06's gap, which is too narrow in such crystals, and leave out excitons, which lower a real edge and so take back much of that error, or reverse it. In our two tests, that gap lay 0.3 and 0.4 eV above the measured edge of absorption.", "Coordinates of k are in the reciprocal axes of the conventional cell.", "The remaining notes are on the crystal's structure and ground state.", "In a crystal of molecules, the gap in r²SCAN+rVV10 was typically 35 to 45% narrower than by G₀W₀ in our tests."], "values": {"refractive_index_at_long_wavelengths": 1.74, "electronic_permittivity": 3.01, "refractive_index_at_589_nm": 1.78, "refractive_index_at_589_nm_by_polarisation": {"at 25° from c": 1.63, "along b": 1.83, "at 31° from a": 1.88}, "birefringence_at_long_wavelengths": 0.218, "birefringence_at_589_nm": 0.249, "abbe_number": 19, "onset_of_direct_absorption_at_1_per_μm_eV": 3.98, "onset_above_band_gap_eV": 0.02, "onset_of_direct_absorption_at_10_per_μm_eV": 3.98, "direct_absorption_at_589_nm_per_μm": 0, "efficiency_of_an_ideal_solar_cell_0.5_μm_thick_by_direct_absorption_percent": 0.0}, "structure": {"cell": {"a": 7.314, "b": 16.406, "c": 10.324, "beta": 96.04}, "sites": [["C", "4a", 0, 0.0167, 0], ["C", "4a", 0.0135, 0.3331, 0.4335], ["C", "4a", 0.0288, 0.207, 0.3127], ["C", "4a", 0.1791, 0.3118, 0.505], ["C", "4a", 0.1946, 0.1864, 0.3852], ["C", "4a", 0.2018, 0.4719, 0.8109], ["C", "4a", 0.2324, 0.4309, 0.9427], ["C", "4a", 0.2438, 0.117, 0.0379], ["C", "4a", 0.2702, 0.2397, 0.4822], ["C", "4a", 0.3676, 0.3182, 0.1634], ["C", "4a", 0.397, 0.4481, 0.0281], ["C", "4a", 0.4084, 0.0924, 0.9662], ["C", "4a", 0.44, 0.2207, 0.8365], ["C", "4a", 0.4568, 0.3984, 0.1415], ["H", "4a", 0.0814, 0.4448, 0.7563], ["H", "4a", 0.1523, 0.1564, 0.9751], ["H", "4a", 0.1769, 0.0163, 0.1595], ["H", "4a", 0.1772, 0.4627, 0.3202], ["H", "4a", 0.2373, 0.3526, 0.5815], ["H", "4a", 0.2367, 0.3277, 0.2034], ["H", "4a", 0.29, 0.1502, 0.1268], ["H", "4a", 0.3212, 0.4649, 0.7569], ["H", "4a", 0.3119, 0.205, 0.7789], ["H", "4a", 0.3361, 0.2851, 0.0724], ["H", "4a", 0.3557, 0.059, 0.8785], ["H", "4a", 0.3989, 0.2241, 0.5387], ["H", "4a", 0.4041, 0.1145, 0.4036], ["H", "4a", 0.4588, 0.2831, 0.2326], ["H", "4a", 0.4644, 0.4498, 0.4103], ["H", "4a", 0.4729, 0.3344, 0.7366], ["H", "4a", 0.4969, 0.051, 0.0278], ["O", "4a", 0.0873, 0.0793, 0.7208], ["O", "4a", 0.1123, 0.3837, 0.9752], ["O", "4a", 0.2768, 0.1157, 0.3578], ["N", "4a", 0.1395, 0.0472, 0.0748]], "relaxed_in": "r²SCAN+rVV10", "starting_structure": "a measured one from the Crystallography Open Database"}, "ground_state": {"method": "r²SCAN+rVV10", "program": "dft", "energy_above_hull_meV_per_atom": 156, "magnetic_order": "none"}, "notes_on_the_results": {"notes": ["Every transition is moved up by 0.86 eV, which makes the least direct gap 3.98 eV, as in HSE06. That is also its band gap, to within 0.02 eV.", "The transition across r²SCAN+rVV10's least direct gap, at the zone-boundary point k = (0.5, 0.5, 0), is weak: its Kane energy 2|p|²/m is 0.42 eV, as a mean over polarisations. The first transition at that point whose mean Kane energy is 1 eV or more lies 0.80 eV higher. But absorption is strong just above that gap, so the transition across the least direct gap doesn't describe the edge.", "Some polarisation reaches 1 per μm at 3.98 eV, and at 4.14 eV all of them do, a spread of 0.16 eV. The first polarisation lies along b and the last nearly perpendicular to the ab plane, 90° apart.", "Up to 11 eV, the mean ε₂, smoothed by 0.1 eV, has 7 peaks, of which the lowest in energy and the most prominent are 1.5 at 4.1 eV, 4.2 at 5.1 eV, 3.0 at 5.6 eV and 2.4 at 6.8 eV.", "The remaining notes are on the crystal's structure and ground state.", "Its volume ends 7% smaller and its cell's c ends 6% shorter than in the measured structure from which it began. The calculation leaves out thermal and zero-point expansion."]}, "run_times": {"this_property": ["HSE06 single point with band energies (70 atoms, 12 k-points, bands at 4 k-points): 83 s on 16 vCPUs (Intel Xeon).", "r²SCAN+rVV10 single point with independent-particle optics (70 atoms, 36 k-points, 254 bands, k·p interpolation between the k-points): 2.6 min on 16 vCPUs (Intel Xeon).", "r²SCAN+rVV10 single point with independent-particle optics (70 atoms, 36 k-points, 1 k-point for the optics, 95 empty bands): 28 s on 16 vCPUs (AMD EPYC).", "Together these used 71 vCPU-minutes."]}}